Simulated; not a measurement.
{"formula": "Cd4TeSe3", "space_group": "Pmm2", "property": "Seebeck coefficient against doping and temperature", "of": {"carriers": "holes"}, "method": {"name": "Boltzmann equation at a constant relaxation time, on r²SCAN's bands with spin–orbit coupling and without rVV10", "program": "The DFT code and BoltzTraP2 26.3.1", "known_error": "In our tests on 18 doped crystals with gaps under 1 eV in r²SCAN, it missed 76 measured coefficients by 24 μV/K in the median, and nine in ten by under 100. Our checks add no k-points between the lines that a note describes, so a value can occasionally be off by several times what they show, above all where many bands cross near an edge, as in a supercell."}, "notes": ["Each mass is that of one parabolic band with as many holes and the same conductivity or Seebeck coefficient. Those are of the holes alone, and count the undoped crystal's own among them.", "The values without an axis are for grains of all orientations side by side.", "While one sign of carrier conducts, the coefficient depends on how the relaxation time changes with energy, and not on its length. The second set of values has scattering in proportion to the density of states, which in doped crystals missed measurements by more, nearly always falling short, and sometimes had the wrong sign.", "The highest power factor is sought among the dopings of 10¹⁷ to 10²¹ per cm³ that give the coefficient the carriers' own sign, and leave the Fermi level within 0.5 eV of the gap.", "Doping only moves the Fermi level in the static crystal's bands, which is crude at 10²¹ per cm³. Phonon drag and polarons are left out, and whether the crystal can be so doped or so heated isn't calculated.", "The remaining notes are on the crystal's structure and ground state.", "Without spin–orbit coupling, a narrow gap in r²SCAN+rVV10 of a compound of Sb, Te, Hg or Tl can be too wide as well as too narrow.", "With spin–orbit coupling a gap in r²SCAN+rVV10 is usually too narrow, so it needn't be nearer the real one than the gap without."], "caution": "Some of these results are doubtful; see the notes after them.", "structure": {"cell": {"a": 4.391, "b": 8.786, "c": 6.187}, "sites": [["Cd", "1a", 0, 0, 0], ["Cd", "1b", 0, 0.5, 0.038], ["Cd", "2h", 0.5, 0.2616, 0.5377], ["Te", "1c", 0.5, 0, 0.2792], ["Se", "1d", 0.5, 0.5, 0.278], ["Se", "2g", 0, 0.2585, 0.7789]], "relaxed_in": "r²SCAN+rVV10", "starting_structure": "a calculated one from the Materials Project"}, "values": {"net_doping_per_cm3": [1e+18, 1e+19, 1e+20, 1e+21], "seebeck_coefficient_microvolt_per_K": {"300 K": [452, 265, 121, 28], "600 K": [573, 377, 195, 61], "900 K": [440, 435, 246, 93]}, "seebeck_coefficient_with_scattering_by_density_of_states_microvolt_per_K": {"300 K": [341, 161, 58, 3], "600 K": [467, 284, 124, 17], "900 K": [-390, 298, 173, 36]}, "seebeck_coefficient_by_axis_microvolt_per_K": {"a": {"300 K": [450, 263, 117, 21], "600 K": [565, 369, 185, 49], "900 K": [522, 423, 232, 78]}, "b": {"300 K": [416, 235, 127, 56], "600 K": [611, 421, 259, 108], "900 K": [131, 505, 327, 150]}, "c": {"300 K": [473, 286, 136, 29], "600 K": [592, 397, 211, 61], "900 K": [364, 448, 258, 91]}}, "conductivity_over_relaxation_time_1e18_per_ohm_m_s": {"300 K": [0.056, 0.53, 4.3, 27], "600 K": [0.042, 0.41, 3.8, 26], "900 K": [0.043, 0.35, 3.3, 25]}, "conductivity_over_relaxation_time_by_axis_1e18_per_ohm_m_s": {"a": {"300 K": [0.13, 1.2, 9.8, 50], "600 K": [0.094, 0.93, 8.3, 48], "900 K": [0.084, 0.75, 7.0, 45]}, "b": {"300 K": [0.01, 0.09, 0.57, 11], "600 K": [0.0075, 0.074, 0.71, 12], "900 K": [0.015, 0.085, 0.86, 12]}, "c": {"300 K": [0.028, 0.27, 2.5, 20], "600 K": [0.025, 0.25, 2.4, 19], "900 K": [0.03, 0.23, 2.2, 18]}}, "undoped_seebeck_coefficient_microvolt_per_K": {"600 K": -465, "900 K": -320}, "undoped_seebeck_coefficient_with_scattering_by_density_of_states_microvolt_per_K": {"600 K": -640, "900 K": -422}, "undoped_seebeck_coefficient_by_axis_microvolt_per_K": {"a": {"600 K": -246, "900 K": -175}, "b": {"600 K": -661, "900 K": -446}, "c": {"600 K": -557, "900 K": -378}}, "undoped_conductivity_over_relaxation_time_1e18_per_ohm_m_s": {"600 K": 0.002, "900 K": 0.044}, "undoped_conductivity_over_relaxation_time_by_axis_1e18_per_ohm_m_s": {"a": {"600 K": 0.0024, "900 K": 0.051}, "b": {"600 K": 0.0018, "900 K": 0.04}, "c": {"600 K": 0.0019, "900 K": 0.042}}, "undoped_carriers_of_each_sign_per_cm3": {"600 K": 6900000000000000.0, "900 K": 1.7e+17}, "fermi_level_below_the_valence_band_top_eV": {"300 K": [-0.06, 0.0, 0.09, 0.32], "600 K": [-0.2, -0.08, 0.05, 0.31], "900 K": [-0.37, -0.19, 0.0, 0.29]}, "conductivity_mass_in_electron_masses": {"300 K": [0.5, 0.53, 0.66, 1.0], "600 K": [0.67, 0.68, 0.74, 1.1], "900 K": [0.8, 0.8, 0.84, 1.1]}, "seebeck_mass_in_electron_masses": {"300 K": [0.72, 0.77, 0.98, 0.94], "600 K": [0.93, 0.94, 0.99, 1.0], "900 K": [1.0, 1.0, 1.0, 1.1]}, "highest_power_factor_over_relaxation_time_1e10_W_per_m_K2_s": {"300 K": 6.3, "600 K": 15, "900 K": 25}, "doping_at_that_power_factor_per_cm3": {"300 K": 1e+20, "600 K": 2e+20, "900 K": 3e+20}, "seebeck_coefficient_at_that_power_factor_microvolt_per_K": {"300 K": 119, "600 K": 150, "900 K": 155}, "gap_of_these_bands_eV": 0.76}, "ground_state": {"method": "r²SCAN+rVV10", "program": "dft", "energy_above_hull_meV_per_atom": 8, "magnetic_order": "none"}, "notes_on_the_results": {"notes": ["The undoped crystal's own electrons and holes change the coefficient by 10 μV/K or more up to 10¹⁸ per cm³ at 900 K, and the second set's often at heavier doping and lower temperature too. Those values hang on the gap, and on giving electrons and holes the same relaxation time. r²SCAN usually makes a gap too narrow. HSE06 gives these bands a gap of 1.16 eV.", "The bands have a gap of 0.76 eV, against a gap of 0.88 eV without spin–orbit coupling.", "Within 0.3 eV of their top, the valence bands have maxima at Γ (one valley) and at Γ (one valley, 0.14 eV lower).", "The sums count the calculated bands' states within 1.2 eV of the band edges, with BoltzTraP2's limit on the Fermi function's argument (fd._FD_XMAX) set to 60. For the second set, our script finds the mean squared velocity at each energy in bins of 0.005 meV, on up to eight randomly shifted k-meshes.", "BoltzTraP2 interpolated the bands from 486 k-points that symmetry leaves distinct, and misses further points near the edges by about 1 meV. The crystal's lattice planes lie up to 8.8 Å apart, so each k-point near a band edge was put on a line of 12 across the zone, at right angles to those planes. As a check, the sums were repeated with lines of half as many, and with a Fourier series that is smoother from one line to the next, each time with other random shifts. That changes the given tables of Seebeck coefficients and conductivities by 4% or less, with a coefficient's size taken as at least 86 μV/K and at most 500.", "The undoped values hang on the gap, and the coefficient above all on the assumption that electrons and holes have the same relaxation time. At 600 K they hold only for a perfect crystal, since a real one's defects can outnumber so few carriers. At 300 K so few carriers cross the gap that they aren't given."]}, "run_times": {"this_property": ["r²SCAN single point, 2 runs (8 atoms): 9 s (54 k-points) and 18 s (144 k-points) on 4 vCPUs (Intel Xeon 6975P-C).", "r²SCAN single point with band energies, 2 runs (8 atoms, 96 k-points): 12 s (bands at 4 k-points) and 19 s (bands at 126 k-points) on 4 vCPUs.", "r²SCAN+SOC single point with band energies, 4 runs (8 atoms, 80 k-points): from 24 s (bands at 36 k-points) to 70 s (bands at 87 k-points) on 16 vCPUs, summing to 2.9 min.", "r²SCAN+SOC single point with band energies, 2 runs (8 atoms, 80 k-points, bands at 146 k-points): 2.9 to 4.4 min each on 4 vCPUs (Intel Xeon).", "BoltzTraP2, band interpolation and Boltzmann transport, 3 runs (8 atoms, 10 bands): from 24 s to 30 s (both of those: 486 irreducible k-points) on 4 vCPUs (AMD EPYC), summing to 82 s.", "BoltzTraP2, band interpolation and search for valleys (8 atoms, 10 bands, 200 irreducible k-points): 7 s on 4 vCPUs (Intel Xeon).", "Together these used 85 vCPU-minutes."]}}